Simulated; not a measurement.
{"formula": "Sc4Ag", "space_group": "C2/m", "property": "magnetic ground state among collinear orders", "method": {"name": "r²SCAN", "program": "dft", "known_error": "On metals with no moment on V to Ni or in an f shell in our tests, it told rightly whether a magnet has a net moment or is an antiferromagnet in 4 of 7, gave moments to 7 of 18 that have no magnetic order, and made weak magnets' moments several times too large. Its competing phases and elements may have used any of our builds. Put on one zero, their energies agreed within 0.13 meV per atom in nine of ten, but about one magnetic run in fifty ended in another state."}, "notes": ["The moments are spins alone, and a site's is that within a sphere whose radius is about 0.4 of its atom's shortest bond.", "A label such as Sc1 counts that element's sites, in the structure's order."], "caution": "Some of these results are doubtful; see the notes after them.", "structure": {"cell": {"a": 11.308, "b": 3.425, "c": 7.711, "beta": 129.24}, "sites": [["Sc", "4i", 0.2395, 0, 0.8215], ["Sc", "4i", 0.4338, 0, 0.6362], ["Ag", "2a", 0, 0, 0]], "relaxed_in": "r²SCAN", "starting_structure": "a calculated one from the Alexandria database"}, "values": {"magnetic_order": "ferromagnetic", "kind_of_order_is_decided_in_this_method": false, "net_moment_μB_per_formula_unit": 0.41, "magnetisation_T": 0.041, "site_moments_μB": {"Sc1": -0.05, "Sc2": 0.17}, "spin_polarisation_at_fermi_level_percent": -6, "list_of_orders": [{"order": "parallel spins", "energy_meV_per_magnetic_atom": 0}, {"order": "no moments", "energy_meV_per_magnetic_atom": 5.5}]}, "ground_state": {"method": "r²SCAN", "program": "dft", "energy_above_hull_meV_per_atom": 65}, "notes_on_the_results": {"notes": ["By their coarse meshes of k-points, the list's energies can be several meV off.", "The polarisation is averaged over about 0.1 eV, and is negative since it favours the minority spin.", "The magnetic order is undecided, since a rougher run with opposed spins, which are slight within the atomic spheres, ended near or below parallel spins and wasn't followed up. The values are for the lowest of the other states. DFT often gives a metal weak moments that the real one lacks, so this one's may not be real.", "No state is clearly lower than this one, of those found from 13 collinear starts. The list's distances and energies, per magnetic atom, are from rougher runs with fewer k-points, on the structure relaxed from parallel spins. With the two compared states relaxed and with the full k-points, the best other state lies 5.7 meV per magnetic atom higher. One rougher run, whose opposed spins are slight within the atomic spheres, ended 0.9 meV per magnetic atom above parallel spins, and isn't counted among the other states. So parallel spins may lead by less or not at all. The atoms that count as magnetic here are half of the Sc."]}}